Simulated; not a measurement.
{"formula": "LaNi3Pd2", "space_group": "P6/mmm", "property": "Bader charges", "method": {"name": "r²SCAN, with Bader's analysis of the density", "program": "our DFT code", "known_error": "In our tests on over 100 crystals, our DFT code's and VASP's mean charges of an element differed by 0.01 e in the median, and by about 0.3 e at most, in perchlorates, where our DFT code's match a calculation with all the electrons."}, "notes": ["A Bader charge is not an oxidation state: in a salt it's usually smaller, and in an alloy it also counts how the atoms share the space.", "Our own script averages the atoms' charges, and gives any maximum of the density on a bond between two like atoms of a non-metal or metalloid to those atoms.", "Electrons between the atoms, as in an electride, count as an atom's unless the density has a maximum there.", "The remaining notes are on the crystal's structure and ground state.", "r²SCAN can give a metal moments that are too large, or that the real one lacks, and can choose the wrong order."], "structure": {"cell": {"a": 5.121, "c": 4.218}, "sites": [["La", "1a", 0, 0, 0], ["Ni", "3g", 0.5, 0, 0.5], ["Pd", "2c", "1/3", "2/3", 0]], "relaxed_in": "r²SCAN", "starting_structure": "a calculated one from the Open Quantum Materials Database"}, "values": {"mean_charges_e": {"La": 1.58, "Ni": -0.13, "Pd": -0.59}, "mean_basin_volumes_Å3": {"La": 19.9, "Ni": 14.0, "Pd": 16.9}}, "ground_state": {"method": "r²SCAN", "program": "our DFT code", "energy_above_hull_meV_per_atom": 87, "magnetic_order": "ferromagnetic"}, "run_times": {"this_property": ["Our DFT code, r²SCAN single point with Bader charges (6 atoms, 1,200 k-points, spin-polarised): 64 s on 4 vCPUs (AMD EPYC)."]}}